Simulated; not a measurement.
{"formula": "SrYAu2Ge2", "space_group": "P-3m1", "property": "optical response and colour of a metal", "method": {"name": "r²SCAN", "program": "dft", "known_error": "In our tests on 21 metals, its reflectance near 633 nm missed the measured one by 4 percentage points in the median, but by 19 to 28 in copper, TiN and AuAl₂, and in an earlier test by 38 in VN."}, "notes": ["The spectrum is that of independent particles, without local fields or spin–orbit coupling. The free electrons' damping isn't calculated, but taken as 0.1 eV. The transitions between bands are smeared by 0.1 eV, and their lifetimes, which would smooth peaks and dips, are left out.", "A reflectance is a flat surface's at normal incidence, and the colour is that of its mirror reflection in daylight. They and ε are means over polarisations. The film is free-standing and has that mean ε, and the sunlight is AM1.5G. The sphere is far smaller than the wavelength, and a value for a range is a mean over photon energy.", "r²SCAN puts the filled d bands of Au too high, so any transitions from them begin too low, in a true metal by some tenths of an eV.", "The lowest plasmon is taken as the first energy at which ε₁ rises through zero with an ε₂ under 2, or under 5 if that zero is sharp. The strongest peak of energy loss can lie far higher. Over 8 eV ε₁ often grazes zero, so the plasmon can be many eV wide, and another zero could have counted. Its energy hasn't been tested against measurement."], "values": {"unscreened_plasma_energy_of_free_electrons_eV": 3.41, "least_unscreened_plasma_energy_over_polarisations_eV": 1.52, "polarisation_of_plasmon_and_onset": "across c", "lowest_plasmon_eV": 12.55, "interband_onset_eV": null, "reflectance_percent": {"450 nm": 35, "550 nm": 51, "633 nm": 56, "650 nm": 59}, "permittivity_at_633_nm": {"ε1": -5.2, "ε2": 11}, "interband_ε2": {"0.5 eV": 25, "0.75 eV": 20, "1 eV": 34, "1.25 eV": 31, "1.5 eV": 29, "2 eV": 10, "3 eV": 6.1, "5 eV": 7.9}, "plasmonic_quality_−ε1/ε2_at_633_nm": 0.48, "colour_CIELAB": {"L*": 76, "a*": -4, "b*": 16, "C*": 17}, "sunlight_absorbed_by_an_opaque_piece_percent": 46, "daylight_through_a_10_nm_film_percent": 38, "width_of_hyperbolic_range_eV": 0.05, "absorption_of_a_small_sphere_in_water_um2_per_um3": {"400 to 700 nm": 26, "700 to 1350 nm": 4.9}, "mean_interband_ε2_from_800_to_2500_nm": 28}, "structure": {"cell": {"a": 4.386, "c": 8.405}, "sites": [["Sr", "1a", 0, 0, 0], ["Y", "1b", 0, 0, 0.5], ["Au", "2d", "1/3", "2/3", 0.2745], ["Ge", "2d", "1/3", "2/3", 0.7298]], "relaxed_in": "r²SCAN", "starting_structure": "a calculated one from the Alexandria database"}, "ground_state": {"method": "r²SCAN", "program": "dft", "energy_above_hull_meV_per_atom": 8, "magnetic_order": "none"}, "notes_on_the_results": {"notes": ["The free electrons' plasma energy is 3.41 eV (4.0 across c and 1.5 along c). The plasmon is given for light polarised across c, where the crystal conducts best. That polarisation's ε₁ first rises through zero at 0.78 eV, but with an ε₂ of 27 that is too damped to count as a plasmon. The lowest zero that is sharp, or has little loss, is the plasmon at 12.55 eV.", "Up to 8 eV, the mean ε₂ of the transitions between bands has local peaks of 36 at 1.1 eV and 9.3 at 4.8 eV. For light polarised across c, the ε₂ of the transitions between bands is already over 1 at 0.3 eV, the lowest energy that is looked at, so no onset is given. A clear window, in which it stays under 1 just above the plasmon, is looked for only where the plasmon lies under 5 eV.", "At 633 nm, depending on the polarisation, it reflects 58% across c and 51% along c, a contrast of 7 points.", "Between 0.5 and 5 eV, a small sphere of it in water absorbs with its most prominent peak at 2.57 eV, where its cross-section for each volume is 36 μm² per μm³ and ε is −3.0 + 6.8i for the polarisation that absorbs most. By 5 eV that cross-section has risen further, to 62. The sphere's plasmon needs ε₁ near −3.5 and a small ε₂.", "From 0.49 eV to 0.54 eV the crystal is hyperbolic: ε₁ is negative for one polarisation and positive for another, and in both larger in size than ε₂. The loss matters least at 0.51 eV, where ε is −45 + 42i across c and 16 + 14i along c. Its lower end is set by the positive ε₁, and just beyond it ε is 15 + 15i along c. Its upper end is set by the negative ε₁, and just beyond it ε is −36 + 37i across c."]}, "run_times": {"this_property": ["r²SCAN single point with independent-particle optics (6 atoms, 500 k-points, 94 bands, k·p interpolation between the k-points): 65 s on 4 vCPUs (AMD EPYC)."]}}